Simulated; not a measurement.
{"formula": "BiB2O4(OH)", "space_group": "P3_1", "property": "electric field gradients and quadrupole couplings", "method": {"name": "r²SCAN", "program": "dft", "known_error": "In our tests on 74 crystals, 83 quadrupole couplings of various elements lay typically 10% from the measured ones, and within 25% four times in five, though small ones can be far off."}, "notes": ["The gradients are for atoms at rest. Vzz is the tensor's principal value of largest size. A coupling is the size of eQVzz/h, for the isotope's tabulated quadrupole moment Q (Stone, IAEA, INDC(NDS)-0833, 2021, and for Bi arXiv:2503.19488). A site's number counts its element's sites in the structure's order. The gradients are calculated with harder PAW data than usual, which can change the gradients at elements other than Bi by about a tenth.", "Spin–orbit coupling is left out, which can move the gradients at and beside Bi. In our tests it moved some heavy elements' by next to nothing, and Bi's in Bi₂Se₃ by over half.", "Our tests had no ²H. Where water or a CH₃, NH₃ or NH₄ group turns, a measured coupling is an average, and can be far smaller.", "The remaining notes are on the crystal's structure and ground state.", "With spin–orbit coupling a gap in r²SCAN is usually too narrow, so it needn't be nearer the real one than the gap without."], "caution": "Some of these results are doubtful; see the notes after them.", "structure": {"cell": {"a": 6.688, "c": 6.681}, "sites": [["Bi", "3a", 0.0505, 0.4328, 0], ["H", "3a", 0.5681, 0.2388, 1.0093], ["B", "3a", 0.1105, 0.103, 0.402], ["B", "3a", 0.3899, 0, 0.2156], ["O", "3a", 0.0125, 0.0677, 0.9293], ["O", "3a", 0.1335, 0.3353, 0.4081], ["O", "3a", 0.144, 0.5765, 0.6929], ["O", "3a", 0.3405, 0.1487, 0.3438], ["O", "3a", 0.5455, 0.3968, 0.7694]], "relaxed_in": "r²SCAN", "starting_structure": "a calculated one from the Materials Cloud three-dimensional crystals database, as copied in the data set Massive Atomic Diversity"}, "values": {"sites": {"Bi": {"Vzz_1e21_V_per_m2": -32.5, "asymmetry": 0.5, "Vzz_axis": "at 43° to its shortest bond (to O)", "isotope": "209Bi", "quadrupole_coupling_size_MHz": 331, "highest_NQR_line_MHz": 54.1}, "H": {"Vzz_1e21_V_per_m2": 3.65, "asymmetry": 0.09, "isotope": "2H", "quadrupole_coupling_size_MHz": 0.252, "highest_NQR_line_MHz": 0.195}, "B1": {"Vzz_1e21_V_per_m2": 0.186, "asymmetry": 0.48, "isotope": "11B", "quadrupole_coupling_size_MHz": 0.182, "highest_NQR_line_MHz": 0.095}, "B2": {"Vzz_1e21_V_per_m2": 0.26, "asymmetry": 0.31, "isotope": "11B", "quadrupole_coupling_size_MHz": 0.258, "highest_NQR_line_MHz": 0.131}, "O1": {"Vzz_1e21_V_per_m2": -10.2, "asymmetry": 0.43, "isotope": "17O", "quadrupole_coupling_size_MHz": 6.31, "highest_NQR_line_MHz": 1.83}, "O2": {"Vzz_1e21_V_per_m2": -7.64, "asymmetry": 0.93, "isotope": "17O", "quadrupole_coupling_size_MHz": 4.73, "highest_NQR_line_MHz": 1.27}, "O3": {"Vzz_1e21_V_per_m2": -8.92, "asymmetry": 0.35, "isotope": "17O", "quadrupole_coupling_size_MHz": 5.52, "highest_NQR_line_MHz": 1.62}, "O4": {"Vzz_1e21_V_per_m2": 7.17, "asymmetry": 0.49, "isotope": "17O", "quadrupole_coupling_size_MHz": 4.44, "highest_NQR_line_MHz": 1.28}, "O5": {"Vzz_1e21_V_per_m2": 11.7, "asymmetry": 0.83, "isotope": "17O", "quadrupole_coupling_size_MHz": 7.26, "highest_NQR_line_MHz": 1.97}}}, "ground_state": {"method": "r²SCAN", "program": "dft", "energy_above_hull_meV_per_atom": 5, "magnetic_order": "none"}, "notes_on_the_results": {"notes": ["By Löwdin's projections, Bi's p orbital along the axis of Vzz holds 0.54 electrons, and the two across it 0.46 each on average. These counts move charge from anions to cations, so they compare only between sites with like neighbours, and to about 0.03 electron. In our tests an imbalance of under 0.2 electron followed the gradient poorly.", "Where the asymmetry is near 1, Vzz's sign and axis say little.", "The remaining notes are on the crystal's structure and ground state.", "Without spin–orbit coupling, a wide gap in r²SCAN of an oxide of Bi is typically within about 10% of the measured edge of absorption."]}, "run_times": {"this_property": ["r²SCAN single point with electric field gradients (27 atoms, 150 k-points, 800 eV cutoff): 30 s on 16 vCPUs (AMD EPYC).", "r²SCAN single point (27 atoms, 150 k-points): 10 s on 16 vCPUs (AMD EPYC).", "Together these used 11 vCPU-minutes."]}}